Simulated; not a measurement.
{"formula": "Ag2WO4", "space_group": "Pnnm", "property": "the optical frequencies, with the atoms that move in each", "method": {"name": "lattice dynamics at Γ, starting from the crystal as relaxed in rev-vdW-DF2", "program": "VASP 6.6.1", "run_in": "rev-vdW-DF2", "as_run": ["VASP calculated the vibrations at Γ from displacements in rev-vdW-DF2, for the relaxed crystal."], "in_general": "The harmonic frequencies at the zone centre of the primitive cell are calculated in the ground state's own method and magnetic order, for a metal or an insulator. They leave out the longitudinal shift, anharmonicity and the rest of the zone, so they can't show that a crystal is stable. Against 15 or more crystals' measurements, r²SCAN's and HSE06's highest frequency was typically 2 or 3% off, more if soft. Our DFT code gives the force constants, or VASP the forces on displaced atoms, from which our own scripts take them. The scripts impose the crystal's symmetry and the acoustic sum rule, and find the modes."}, "notes": ["VASP calculated the vibrations at Γ from displacements in rev-vdW-DF2, for the relaxed crystal."], "caution": "Some of these results are doubtful; see the notes after them.", "structure": {"cell": {"a": 5.788, "b": 11.113, "c": 11.897}, "sites": [["Ag", "2a", 0, 0, 0], ["Ag", "2c", 0, 0.5, 0], ["Ag", "4e", 0, 0, 0.3681], ["Ag", "8h", 0.0366, 0.2364, 0.1798], ["W", "4f", 0, 0.5, 0.3494], ["W", "4g", 0.4402, 0.7542, 0], ["O", "4g", 0.1638, 0.6724, 0], ["O", "4g", 0.3593, 0.0925, 0], ["O", "8h", 0.1021, 0.8099, 0.3822], ["O", "8h", 0.1884, 0.5803, 0.2562], ["O", "8h", 0.2145, 0.3744, 0.3862]], "relaxed_in": "rev-vdW-DF2", "starting_structure": "a calculated one from the Materials Project"}, "values": {"lowest_optical_vibration_at_Γ_in_cm⁻¹": 18, "highest_vibration_at_Γ_without_the_longitudinal_shift_in_cm⁻¹": 849}, "notes_on_the_results": {"notes": ["Optical vibrations at Γ in cm⁻¹, each with the element that has the largest share of its kinetic energy: 18 (52% Ag), 22 (76% Ag), 27 (57% Ag), 30 (77% Ag), 34 (79% Ag), 35 (91% Ag), 36 (40% W), 37 (60% Ag), 37 (81% Ag), 37 (59% Ag), 39 (97% Ag), 41 (98% Ag), 42 (59% Ag), 44 (89% Ag), 46 (96% Ag), 47 (90% Ag), 47 (88% Ag), 48 (99% Ag), 49 (81% Ag), 50 (79% Ag), 51 (97% Ag), 51 (98% Ag), 51 (83% Ag), 52 (42% W), 56 (41% O), 56 (94% Ag), 58 (96% Ag), 59 (69% Ag), 62 (61% Ag), 62 (67% Ag), 62 (84% Ag), 65 (88% Ag), 65 (66% Ag), 68 (90% Ag), 70 (97% Ag), 70 (91% Ag), 72 (90% Ag), 73 (50% W), 74 (58% Ag), 78 (79% Ag), 80 (69% Ag), 80 (58% W), 80 (64% Ag), 84 (99% Ag), 86 (48% Ag), 88 (50% Ag), 93 (73% Ag), 94 (94% Ag), 103 (97% Ag), 104 (46% Ag), 104 (56% Ag), 109 (72% W), 113 (53% W), 115 (66% Ag), 117 (66% W), 117 (38% W), 118 (71% Ag), 118 (68% Ag), 120 (59% Ag), 120 (57% W), 123 (44% W), 137 (56% Ag), 140 (64% Ag), 142 (74% O), 151 (90% O), 153 (83% O), 157 (58% Ag), 160 (56% Ag), 168 (81% O), 174 (76% W), 175 (44% O), 175 (49% O), 178 (78% W), 178 (67% O), 179 (72% O), 182 (92% O), 189 (61% W), 194 (53% W), 197 (49% W), 197 (49% O), 199 (74% O), 212 (73% O), 212 (88% O), 213 (98% O), 215 (87% O), 222 (96% O), 236 (89% O), 241 (79% O), 242 (90% O), 247 (97% O), 252 (68% O), 258 (87% O), 260 (75% O), 279 (97% O), 279 (95% O), 287 (84% O), 288 (99% O), 290 (97% O), 293 (87% O), 294 (92% O), 295 (98% O), 314 (91% O), 316 (97% O), 317 (94% O), 321 (91% O), 322 (93% O), 322 (83% O), 322 (85% O), 337 (98% O), 340 (97% O), 342 (96% O), 346 (93% O), 348 (93% O), 349 (99% O), 350 (97% O), 371 (89% O), 375 (96% O), 378 (98% O), 379 (89% O), 382 (95% O), 382 (98% O), 388 (97% O), 396 (96% O), 405 (90% O), 408 (90% O), 430 (94% O), 435 (94% O), 472 (99% O), 472 (99% O), 479 (100% O), 481 (100% O), 484 (99% O), 486 (99% O), 544 (95% O), 554 (95% O), 565 (96% O), 568 (94% O), 574 (94% O), 583 (97% O), 614 (96% O), 621 (95% O), 639 (96% O), 642 (94% O), 646 (95% O), 660 (93% O), 684 (92% O), 688 (91% O), 689 (92% O), 690 (92% O), 692 (93% O), 695 (90% O), 700 (94% O), 716 (90% O), 760 (91% O), 764 (90% O), 780 (91% O), 784 (90% O), 795 (98% O), 796 (99% O), 799 (98% O), 801 (98% O), 832 (97% O), 835 (97% O), 845 (96% O), 849 (96% O). In a polar crystal these are the transverse frequencies.", "The lowest frequency is too near zero to tell whether the crystal would distort, since for such a vibration a real one under 20 cm⁻¹ can't be told from an imaginary one.", "Each element's frequency in cm⁻¹, if one of its atoms moved in every primitive cell, all in step, with the other atoms held, as a root mean square over sites and directions: Ag 95, W 244 and O 469. The root mean square of all the frequencies at Γ, with the three acoustic ones as zero, is 370 cm⁻¹."], "on_the_method": {"caveats": ["The lowest frequency is too near zero to tell whether the crystal would distort, since for such a vibration a real one under 20 cm⁻¹ can't be told from an imaginary one."]}}, "run_times": {"this_calculation": ["VASP, rev-vdW-DF2 forces in one displaced cell for Γ phonons, 90 runs (56 atoms, 24 k-points): 42 min to 2.5 h each on 16 vCPUs, summing to 99 h."]}}